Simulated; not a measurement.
{"reaction": "[Ru(NH₃)₄(H₂O)₂]⁴⁺ + e⁻ ⇌ [Ru(NH₃)₄(H₂O)₂]³⁺", "what": "Reduction of Ru(IV) with 4 × ammonia, at a net charge of +4, to Ru(III), with no proton", "ligand": {"name": "ammonia", "as_a_neutral_molecule": "NH₃", "SMILES_without_its_movable_protons,_and_with_its_donors_numbered": "[NH3:1]"}, "about": "An equilibrium in water at 25 °C and infinite dilution, of the sort that decides what wet etches, cleans and polishes dissolve and keep in solution. A complex here has one central atom, and is given in its lowest form found, with whatever number of bound waters that has. Ions and ligands are crossed to fill series, so many of these species would really precipitate, polymerise or react further, or form too slowly to be seen, and none of that is considered.", "series": ["Reduction of M(IV) with 4 × ammonia, at a net charge of +4, to M(III), with no proton", "Reduction of Ru(IV) with 4 × L, at a net charge of +4, to Ru(III), with no proton", "Reduction of Ru(IV) with n × ammonia, at a net charge of +4, to Ru(III), with no proton", "Reduction of Ru(IV) with 4 × ammonia, at a net charge of q, to Ru(III), with no proton"], "method": {"solvent": "There are two models of the water, both inside a continuum. The fuller one gives each solute 12 explicit outer waters, beyond any that are bound to its centre. The other has no outer waters. The continuum has no hydrogen bonds, and hydrates small or highly charged ions too weakly, so without outer waters a reaction that neutralises charge is often too favourable by many powers of ten.", "structures": "The learned potential OrbMol-v2, with a cheap continuum and corrections from DFT, searched the number of bound waters, the donors, the protons' places, the shape and the conformation. The lowest forms were then relaxed in B3LYP-D4 by PySCF, in C-PCM water with SMD's radii, with def2-SVP on H to F, def2-TZVP on heavier atoms (less the main groups' f functions), and diffuse functions on N, chalcogens and halogens. They were ranked by their free energy in ωB97M-V, the main method, less 8 kJ/mol for each bound water, which is our estimate of its gain from outer waters. The lowest was given outer waters, as were any close second and any likely form with one or two more bound waters, which may last only among outer ones. The lowest of those was then taken, by that method and the potential's vibrations, or by DFT's own where those were in doubt. It's used in every method. The model with no outer waters uses the form from which that cluster was begun, which needn't be its own lowest. Except under its clusters, a species is described below as it is with no outer waters.", "outer_waters": "The learned potential searched about 250 arrangements of the outer waters on that form, and B3LYP-D4 relaxed the whole of the likeliest cluster in which the solute keeps its protons and ligands. Its vibrations are from one-sided differences of DFT's forces, less the potential's estimate of their anharmonic error. A solute X has the chemical potential of X(H₂O)₁₂, less that of (H₂O)₁₂ at a twelfth of the liquid's concentration. One minimum so stands for the liquid's many arrangements. Bound waters may come off as it relaxes, which leaves more than 12 outer ones, and those further ones are subtracted at water's own chemical potential. The solute's conformation isn't searched again among the waters, so it may keep an inner hydrogen bond that they would really open. A free ligand, or an ion with only water's ligands, usually has the mean of two or three independent searches. Any CCSD(T) value with outer waters is ωB97M-V's, plus what CCSD(T) changes in the reaction without them, in which each proton is for this counted as H₃O⁺ less H₂O. There is none if a species has another form among the waters.", "free_energies": "All methods share the terms for nuclear motion: a rigid rotor with B3LYP-D4's unscaled harmonic vibrations, from differences of its forces, with Grimme's free-rotor entropy for modes under about 100 cm⁻¹. Small imaginary wavenumbers, which waters' nearly free turns often give, count as real. The terms include the spin's multiplicity and the symmetry number, which for a complex and its clusters is that of its donors on the nearest ideal polyhedron, halved if it's chiral and its ligand isn't. A linear complex has the whole molecule's, if that is larger. Other forms, conformers and orbital degeneracy aren't counted. Solutes are at 1 mol/L, and water is the pure liquid.", "energies": "Final energies are single points by PySCF, in the def2-TZVPD basis with density fitting, in SMD's continuum of water at 25 °C, with SMD18's radii for Br and I and at least 2 Å for each metal. Elements past Kr have def2's scalar-relativistic core potentials, and there is no other relativity, no spin–orbit coupling and no counterpoise correction. The second continuum is C-PCM, with 1.2 times the van der Waals radii (1.32 Å for H, and at least 2.4 Å for metals) and no surface tensions. The values in a vacuum are on the same structures. There most ions with two or more negative charges don't bind their last electrons, which only the basis holds in. Open shells are unrestricted. Several fillings of the centre's open shell were tried where its levels lie close.", "water": "With outer waters, a water molecule's chemical potential is the step from (H₂O)₁₂ to (H₂O)₁₃, by the means of about 16 searches of each. Without them, it's that of one molecule in the continuum, at 55.34 mol/L.", "protons": "With outer waters, the proton's chemical potential is calculated, as the step from (H₂O)₁₂ to H⁺(H₂O)₁₂. Without them it isn't calculated: its hydration free energy is −1112.5 kJ/mol, which Tissandier and colleagues derived from measurements (as given by Kelly, Cramer and Truhlar, J. Phys. Chem. B 111, 408).", "electrons": "The electron is at the standard hydrogen electrode, with H₂ gas at 1 bar calculated in the same method.", "properties": "Charges, spins and Wiberg's bond orders are of ωB97M-V's orbitals in SMD, in intrinsic atomic orbitals that are built on the free atoms' Hartree–Fock orbitals. The frontier levels are that calculation's too, where the lowest empty one is often a diffuse state, and the dipole is about the centre of mass.", "tests": "Of 464 species that were searched again with twice the starts, 13 came out over 14 kJ/mol lower with outer waters, which is 2.5 powers of ten in a constant, and 13 as much higher. The largest fall was 25 kJ/mol. Of 925 searches of outer waters on ions that had several, 1 ended over 25 kJ/mol above their middle one, or the lower of two. Such a stray is left out, but wouldn't be noticed in a complex with a ligand, which nearly always has only one. In 189 reactions with no outer waters, ωB97M-V/def2-QZVPPD was 2.9 kJ/mol from the main method on average (4.2% of their free energies' mean size). In 189 reactions with no outer waters, ωB97M-V by Psi4 was 0.9 kJ/mol from the main method on average (1.3% of their free energies' mean size).", "runs": "The runs below include those on rival forms, whose warnings needn't apply to the forms that are used."}, "doubts": ["Some of these results are doubtful; see the notes after them."], "results": [{"model": "with 12 outer waters", "equation": "[Ru(NH₃)₄(H₂O)₂]⁴⁺ + e⁻ ⇌ [Ru(NH₃)₄(H₂O)₂]³⁺", "known_error": "Against 76 potentials that were measured, or follow from measured constants, ωB97M-V's values with 12 outer waters were 0.20 V off on average (34% of their mean size), with a mean error of +0.12. The other methods' average misses were: PBE0-D3(BJ) 0.19, r²SCAN-D4 0.31, CCSD(T) 0.08 (on 12). Between like-charged cases that differ only in the ion or the ligand, the 104 changes were off by 35% of their measured mean size, and 96% of the 83 of 0.2 V or more had the right sign. Within one oxidation state, the 46 changes were off by 14% of their measured mean size, and 100% of the 35 of 0.2 V or more had the right sign. The check of ωB97M-V, whose marks were 0.3 V, 50% and 85%, was passed. For the 5 with this ligand, the mean error was +0.09, with a standard deviation of 0.03. Too few have this case's charges or this ion to give an error for those.", "scatter": "Independent searches of one solute's outer waters scatter by about 6 kJ/mol, which here is a standard deviation of about 0.08 in the value.", "standard potential against the hydrogen electrode, in V": {"ωB97M-V": 2.12, "PBE0-D3(BJ)": 1.88, "r²SCAN-D4": 1.48}, "agreement": "The 3 methods agree in sign, and span 0.64, or 30% of ωB97M-V's value. They share the structures and the model of the water, whose errors aren't in that spread."}, {"model": "with no outer waters", "equation": "[Ru(NH₃)₄(H₂O)₂]⁴⁺ + e⁻ ⇌ [Ru(NH₃)₄(H₂O)₂]³⁺", "known_error": "Against 76 potentials that were measured, or follow from measured constants, ωB97M-V's values with no outer waters were 0.47 V off on average (83% of their mean size), with a mean error of +0.43. The other methods' average misses were: PBE0-D3(BJ) 0.36, r²SCAN-D4 0.27, LC-ωPBE-D3(BJ) 0.44, CCSD(T) 0.29 (on 12). Between like-charged cases that differ only in the ion or the ligand, the 104 changes were off by 29% of their measured mean size, and 99% of the 83 of 0.2 V or more had the right sign. Within one oxidation state, the 46 changes were off by 18% of their measured mean size, and 100% of the 35 of 0.2 V or more had the right sign. The check of ωB97M-V, whose marks were 0.3 V, 50% and 85%, was missed. For the 5 with this ligand, the mean error was +0.44, with a standard deviation of 0.12. Too few have this case's charges or this ion to give an error for those.", "standard potential against the hydrogen electrode, in V": {"ωB97M-V": 2.98, "PBE0-D3(BJ)": 2.59, "r²SCAN-D4": 2.24, "LC-ωPBE-D3(BJ)": 2.72}, "agreement": "The 4 methods agree in sign, and span 0.74, or 25% of ωB97M-V's value. They share the structures and the model of the water, whose errors aren't in that spread.", "in_another_continuum": {"ωB97M-V in C-PCM": 3.45}}], "free_energy's_parts_kJ_per_mol, with H₂ as the reductant": {"ωB97M-V energy in a vacuum": -605.5, "ωB97M-V SMD solvation": 1448.9, "the protons' cited hydration": -1112.5, "B3LYP-D4 nuclear motion, with spin and symmetry": -18.1, "total with no outer waters": -287.1, "ωB97M-V change to the model with outer waters": 82.2, "total with 12 outer waters": -205.0}, "species": [{"species": "[Ru(NH₃)₄(H₂O)₂]⁴⁺", "spin": "triplet", "spins_tried": ["triplet", "singlet"], "ωB97M-V_⟨S²⟩": 2.012, "coordination_number": 6, "shape": "octahedral", "opposite_each_other": ["H₂O and NH₃", "H₂O and NH₃", "NH₃ and NH₃"], "bonds_to_the_centre": [{"donor": "NH₃", "B3LYP-D4_lengths_Å": [2.063, 2.064, 2.092, 2.092], "ωB97M-V_bond_orders": [0.53, 0.53, 0.46, 0.46]}, {"donor": "H₂O", "B3LYP-D4_lengths_Å": [2.008, 2.009], "ωB97M-V_bond_orders": [0.45, 0.45]}], "ωB97M-V_charges_e": {"Ru": 1.7, "NH₃, on average": 0.41, "H₂O, on average": 0.32}, "ωB97M-V_spin_on_the_centre": 1.88, "most_positive_proton": {"on": "O", "ωB97M-V_charge_e": 0.477, "B3LYP-D4_bond_length_Å": 0.977}, "ωB97M-V_levels_eV": {"highest filled": -12.661, "lowest empty": -3.787}, "ωB97M-V_dipole_D": 0.63, "ωB97M-V_SMD_solvation_energy_kJ_per_mol": -3294.8, "B3LYP-D4_zero_point_energy_kJ_per_mol": 550.1, "symmetry_number": 2, "searched": {"relaxations by the learned potential": 440, "constitutions ranked by DFT": 10, "forms that DFT began to relax": 16}, "other_forms": [{"form": "[Ru(NH₃)₄(H₂O)₃]⁴⁺", "spin": "singlet", "shape": "capped trigonal prismatic", "donors": {"NH₃": 4, "H₂O": 3}, "free_energy_above_it_with_no_outer_waters_kJ_per_mol": {"ωB97M-V": 10.1, "PBE0-D3(BJ)": 31.4, "r²SCAN-D4": 29.7, "LC-ωPBE-D3(BJ)": 38.9}}], "B3LYP-D4_harmonic_wavenumbers_cm⁻¹": "43 100 116 135 152 166 168 180 201 210 225 231 246 258 266 285 355 475 480 497 507 514 530 766 779 786 792 804 826 835 847 875 889 1320 1331 1370 1382 1547 1551 1554 1556 1556 1563 1572 1574 1607 1640 3389 3391 3393 3400 3484 3491 3495 3497 3499 3499 3500 3503 3643 3650 3739 3743", "B3LYP-D4_atoms_Å": "Ru 0.000 0.000 0.000; N 1.929 -0.136 0.799; H 2.100 0.626 1.469; H 2.120 -1.021 1.287; H 2.621 -0.043 0.043; N -0.658 -0.222 1.944; H -1.683 -0.283 2.006; H -0.282 -1.064 2.401; H -0.381 0.590 2.514; N -1.980 0.007 -0.675; H -2.388 0.942 -0.547; H -2.589 -0.666 -0.190; H -2.018 -0.214 -1.680; N -0.066 -2.042 -0.279; H 0.838 -2.491 -0.075; H -0.276 -2.261 -1.264; H -0.775 -2.513 0.299; O 0.730 0.245 -1.855; O -0.015 1.999 0.193; H 0.431 2.604 -0.432; H -0.544 2.508 0.838; H 0.742 1.107 -2.316; H 1.178 -0.434 -2.395", "forms_compared_with_outer_waters": {"about": "Each is from its own search, and as DFT left it. Their free energies are by ωB97M-V and the learned potential's vibrations, and are unsure by about 10 kJ/mol. ", "forms": [{"form": "[Ru(NH₃)₄(H₂O)₂]⁴⁺", "spin": "triplet", "shape": "octahedral", "donors": {"NH₃": 4, "H₂O": 2}, "free_energy_kJ_per_mol": 0}, {"form": "[Ru(NH₃)₄(H₂O)₃]⁴⁺", "spin": "singlet", "shape": "capped trigonal prismatic", "donors": {"NH₃": 4, "H₂O": 3}, "free_energy_kJ_per_mol": 9}]}, "its_clusters_with_outer_waters": [{"hydrogen_bonds_given_to_the_outer_waters": 14, "hydrogen_bonds_taken_from_them": 1, "ωB97M-V_charge_on_them_e": 0.97, "B3LYP-D4_bonds_to_the_centre_Å": {"NH₃": [2.057, 2.083, 2.097, 2.107], "H₂O": [1.983, 2.002]}, "ωB97M-V_chemical_potential_less_that_with_no_outer_waters_kJ_per_mol": -107.7}], "the_first_cluster's_B3LYP-D4_atoms_Å": "Ru 0.000 0.000 0.000; N 1.903 -0.117 0.874; H 2.138 0.694 1.465; H 1.971 -0.953 1.472; H 2.638 -0.201 0.150; N -0.678 -0.335 1.913; H -1.678 -0.612 1.934; H -0.129 -1.084 2.375; H -0.563 0.530 2.480; N -1.988 -0.007 -0.698; H -2.337 0.929 -0.920; H -2.638 -0.421 -0.009; H -2.044 -0.588 -1.550; N 0.072 -2.058 -0.314; H 1.004 -2.359 -0.648; H -0.615 -2.342 -1.030; H -0.134 -2.592 0.537; O 0.693 0.304 -1.833; O -0.065 1.983 0.272; H 0.788 2.526 0.299; H -0.805 2.543 -0.165; H 1.463 0.999 -1.930; H 0.819 -0.451 -2.543; O 2.181 3.293 0.342; H 2.455 3.006 1.254; H 2.113 4.260 0.359; O 4.009 -0.362 -1.176; H 3.730 0.484 -1.587; H 4.940 -0.253 -0.929; O 1.274 -2.295 2.804; H 1.153 -3.230 2.576; H 1.594 -2.298 3.719; O 2.476 2.150 2.725; H 3.121 2.284 3.435; H 1.583 2.168 3.145; O 0.997 -1.574 -3.484; H 1.662 -2.116 -2.978; H 1.414 -1.319 -4.322; O -1.894 3.278 -0.952; H -1.800 4.243 -0.937; H -1.700 2.993 -1.883; O -1.640 -2.096 -2.725; H -0.804 -2.018 -3.230; H -2.189 -2.731 -3.208; O 2.613 -2.657 -1.670; H 3.229 -1.903 -1.504; H 3.163 -3.451 -1.743; O -0.159 2.025 3.524; H -0.380 1.932 4.465; H -0.650 2.808 3.228; O 2.635 1.913 -1.956; H 2.697 2.490 -2.733; H 2.570 2.503 -1.162; O -3.441 -1.140 1.580; H -3.649 -2.084 1.657; H -4.174 -0.680 2.019; O -1.259 2.060 -3.288; H -0.573 1.462 -2.938; H -0.824 2.555 -3.999"}, {"species": "[Ru(NH₃)₄(H₂O)₂]³⁺", "spin": "doublet", "spins_tried": ["doublet"], "ωB97M-V_⟨S²⟩": 0.753, "coordination_number": 6, "shape": "octahedral", "opposite_each_other": ["H₂O and NH₃", "H₂O and NH₃", "NH₃ and NH₃"], "bonds_to_the_centre": [{"donor": "NH₃", "B3LYP-D4_lengths_Å": [2.071, 2.072, 2.122, 2.125], "ωB97M-V_bond_orders": [0.49, 0.49, 0.4, 0.4]}, {"donor": "H₂O", "B3LYP-D4_lengths_Å": [2.078, 2.082], "ωB97M-V_bond_orders": [0.34, 0.33]}], "ωB97M-V_charges_e": {"Ru": 1.28, "NH₃, on average": 0.32, "H₂O, on average": 0.23}, "ωB97M-V_spin_on_the_centre": 0.98, "most_positive_proton": {"on": "O", "ωB97M-V_charge_e": 0.452, "B3LYP-D4_bond_length_Å": 0.973}, "ωB97M-V_levels_eV": {"highest filled": -10.234, "lowest empty": -1.481}, "ωB97M-V_dipole_D": 2.22, "ωB97M-V_SMD_solvation_energy_kJ_per_mol": -1845.9, "B3LYP-D4_zero_point_energy_kJ_per_mol": 549.4, "symmetry_number": 2, "searched": {"relaxations by the learned potential": 660, "constitutions ranked by DFT": 8, "forms that DFT began to relax": 16}, "B3LYP-D4_harmonic_wavenumbers_cm⁻¹": "44 60 87 102 112 128 161 169 185 209 215 226 237 242 263 332 363 437 441 446 466 492 506 705 714 737 755 779 782 785 806 828 850 1308 1316 1329 1338 1572 1575 1584 1586 1590 1593 1593 1598 1630 1637 3419 3423 3430 3432 3517 3519 3525 3528 3531 3532 3533 3533 3713 3716 3791 3793", "B3LYP-D4_atoms_Å": "Ru 0.000 0.000 0.000; N -1.300 -1.041 1.232; H -1.023 -1.012 2.220; H -2.235 -0.619 1.183; H -1.409 -2.030 0.981; N 1.552 -1.180 0.701; H 2.438 -0.850 0.301; H 1.663 -1.135 1.720; H 1.467 -2.172 0.453; N 0.366 1.407 1.546; H 1.181 1.996 1.348; H -0.423 2.047 1.690; H 0.545 0.968 2.455; N -0.358 -1.415 -1.544; H 0.349 -1.370 -2.285; H -1.263 -1.272 -2.003; H -0.358 -2.384 -1.208; O 1.354 1.023 -1.207; O -1.558 1.172 -0.719; H -2.333 0.757 -1.136; H 1.418 0.823 -2.157; H -1.876 1.947 -0.224; H 1.458 1.986 -1.108", "its_clusters_with_outer_waters": [{"hydrogen_bonds_given_to_the_outer_waters": 10, "hydrogen_bonds_taken_from_them": 0, "ωB97M-V_charge_on_them_e": 0.57, "B3LYP-D4_bonds_to_the_centre_Å": {"NH₃": [2.084, 2.085, 2.115, 2.129], "H₂O": [2.059, 2.061]}, "ωB97M-V_chemical_potential_less_that_with_no_outer_waters_kJ_per_mol": -32.6}], "the_first_cluster's_B3LYP-D4_atoms_Å": "Ru 0.000 0.000 0.000; N -1.117 -1.221 1.267; H -0.914 -1.106 2.270; H -2.115 -1.028 1.139; H -0.969 -2.214 1.033; N 1.602 -1.283 0.367; H 2.340 -1.135 -0.328; H 2.019 -1.149 1.298; H 1.307 -2.268 0.299; N 0.567 1.260 1.620; H 1.021 2.119 1.298; H -0.238 1.555 2.179; H 1.221 0.799 2.265; N -0.604 -1.214 -1.623; H -0.519 -0.726 -2.516; H -1.585 -1.498 -1.553; H -0.072 -2.082 -1.730; O 1.184 1.128 -1.251; O -1.655 1.190 -0.305; H -2.119 1.117 -1.185; H 1.076 1.050 -2.241; H -1.554 2.167 -0.117; H 1.294 2.099 -1.052; O -2.218 3.871 -2.688; H -2.027 3.995 -1.729; H -2.849 4.566 -2.930; O 0.457 3.880 -3.534; H 0.622 2.939 -3.765; H -0.508 3.925 -3.355; O 0.908 1.126 -3.900; H 0.113 0.651 -4.252; H 1.664 0.807 -4.416; O 1.246 3.769 -0.971; H 1.052 3.937 -1.937; H 2.037 4.282 -0.746; O -1.306 3.803 -0.072; H -0.339 3.931 -0.237; H -1.532 4.329 0.710; O 0.009 -3.837 0.294; H -0.030 -4.057 -0.666; H 0.138 -4.682 0.748; O -2.822 1.227 -2.715; H -2.714 2.209 -2.812; H -3.779 1.069 -2.690; O 2.177 -0.730 3.231; H 1.331 -0.913 3.701; H 2.849 -0.641 3.922; O -0.003 -4.239 -2.455; H -0.548 -3.773 -3.136; H 0.885 -4.300 -2.837; O -1.410 -0.145 -4.605; H -2.011 0.350 -3.990; H -1.705 0.082 -5.500; O -0.391 -1.092 4.187; H -0.613 -1.894 4.687; H -0.712 -0.360 4.737; O -1.524 -2.944 -4.363; H -1.509 -1.960 -4.415; H -2.462 -3.176 -4.287"}], "notes_on_the_results": {"doubts": ["[Ru(NH₃)₄(H₂O)₂]⁴⁺: Other clusters with outer waters were dropped as DFT relaxed them (in 3 attempts, a hydroxide or hydronium ion split off), so any that lasted may be untypical."]}, "run_times": ["a search by a learned potential (OrbMol-v2, with a cheap continuum), with single points and forces by B3LYP-D4 in C-PCM water in PySCF, 3 runs (23 to 26 atoms): 210 to 346 s each on 16 vCPUs (AMD EPYC).", "relaxation of the likeliest forms by B3LYP-D4 in C-PCM water, in PySCF, 4 runs (23 to 26 atoms): 775 to 1,947 s each on 8 vCPUs (AMD EPYC).", "a search by a learned potential (OrbMol-v2, with a cheap continuum), with single points by B3LYP-D4 in C-PCM water in PySCF (3 atoms): 18 s on 8 vCPUs (AMD EPYC).", "relaxation of the likeliest forms by B3LYP-D4 in C-PCM water, in PySCF (3 atoms): 17 s on 4 vCPUs (AMD EPYC).", "vibrations by B3LYP-D4 in C-PCM water, in PySCF, 2 runs (2 to 3 atoms): 5 to 7 s each on 4 vCPUs (AMD EPYC).", "def2-TZVPD single points in PySCF, in four functionals in SMD water, and in ωB97M-V also in C-PCM and a vacuum, 11 runs (2 to 26 atoms): 5 to 899 s each on 4 vCPUs (AMD EPYC, Intel Xeon).", "vibrations by B3LYP-D4 in C-PCM water, in PySCF, 3 runs (23 to 26 atoms): 566 to 855 s each on 16 vCPUs (AMD EPYC, Intel Xeon).", "a search of outer waters by a learned potential (OrbMol-v2, with a cheap continuum), 3 runs (59 to 62 atoms): 1,019 to 1,296 s each on 32 vCPUs (AMD EPYC).", "relaxation with outer waters by B3LYP-D4 in C-PCM water, in PySCF, 3 runs (59 to 62 atoms): 1,327 to 4,305 s each on 16 vCPUs (AMD EPYC, Intel Xeon).", "def2-TZVPD single points in PySCF, in three functionals in SMD water, 2 runs (59 atoms): 1,562 to 3,157 s each on 16 vCPUs (AMD EPYC).", "def2-TZVPD single points in PySCF, in three functionals in SMD water (62 atoms): 1,327 s on 32 vCPUs (AMD EPYC).", "vibrations with outer waters by B3LYP-D4 in C-PCM water, in PySCF, 8 runs (59 atoms): 1,655 to 3,309 s each on 32 vCPUs (AMD EPYC, Intel Xeon).", "a search by a learned potential (OrbMol-v2, with a cheap continuum), with single points by B3LYP-D4 in C-PCM water in PySCF, 2 runs (23 atoms): 151 to 178 s each on 16 vCPUs (AMD EPYC).", "relaxation by B3LYP-D4 in C-PCM water, in PySCF (2 atoms): 17 s on 4 vCPUs (AMD EPYC)."]}